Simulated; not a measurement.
{"formula": "Ba4YIr3O12", "space_group": "C2/m", "property": "relaxed structure and formation energy", "method": {"name": "r²SCAN", "program": "Our DFT code, and our DFT code for spin–orbit coupling, in r²SCAN's locally collinear form", "known_error": "On oxides and halides in our tests, it missed measured formation enthalpies by 0.07 eV per atom and volumes by 1% on average. Its competing phases and elements may have used one too. Put on one zero, their energies agreed within 0.13 meV per atom in nine of ten, but about one magnetic run in fifty ended in another state."}, "notes": ["A learned potential took the relaxation's first steps, and DFT finished it. No distortion of lower symmetry was looked for, except any that an order of spins or orbitals brings, so the crystal may be unstable against one.", "The values with spin–orbit coupling rest on a further run, with no atom moved and the spins started along c. All the others leave it out. In our tests on six compounds, our DFT code and VASP differed by 0.01 eV per atom on average in the coupling's effect on the formation energy.", "The hull is built from a list of measured and predicted phases of these elements, in the same method. Most of those were relaxed by a learned potential and then loosely by DFT, which in a few left the potential's cell as it was.", "In our tests the cohesive energies of 22 transition metals missed by 0.4 eV per atom on average, and a compound carries its elements' errors in proportion.", "A label such as Ba1 counts that element's sites, in the structure's order.", "The formation energy is relative to bcc Ba, hcp Y (ferromagnetic in r²SCAN, unlike the real metal; the moments lower that metal by about 40 meV per Y atom), fcc Ir and O₂ molecules.", "Our list of phases has no other structure of this formula, so none was compared.", "Its two gaps alone don't show whether spin–orbit coupling has inverted the bands.", "The magnetic orders were compared without spin–orbit coupling, which is strong on Ir, and can change which is lowest.", "r²SCAN can choose the wrong magnetic order, or give one to a crystal that really has none."], "caution": "Some of these results are doubtful; see the notes after them.", "structure": {"cell": {"a": 10.121, "b": 5.928, "c": 10.431, "beta": 110.66}, "sites": [["Ba", "4i", 0.1278, 0, 0.3859], ["Ba", "4i", 0.2833, 0, 0.8586], ["Y", "2a", 0, 0, 0], ["Ir", "2d", 0, 0.5, 0.5], ["Ir", "4i", 0.4217, 0, 0.2421], ["O", "4i", 0.2286, 0, 0.1189], ["O", "4i", 0.3798, 0, 0.6186], ["O", "8j", 0.0321, 0.2613, 0.8645], ["O", "8j", 0.1153, 0.2608, 0.6315]], "relaxed_in": "r²SCAN", "before_relaxation": {"source": "a guess, made by putting other elements into another crystal's structure, and relaxing or resizing it with learned potentials", "space_group": "C2/m", "cell": {"a": 10.238, "b": 5.885, "c": 10.358, "beta": 110.65}, "sites": [["Ba", "4i", 0.1303, 0, 0.3889], ["Ba", "4i", 0.2836, 0, 0.8595], ["Y", "2a", 0, 0, 0], ["Ir", "2d", 0, 0.5, 0.5], ["Ir", "4i", 0.4212, 0, 0.2435], ["O", "4i", 0.2273, 0, 0.1188], ["O", "4i", 0.3778, 0, 0.6176], ["O", "8j", 0.0318, 0.2628, 0.8634], ["O", "8j", 0.1204, 0.2632, 0.6305]]}}, "values": {"formation_energy_eV_per_atom": -2.236, "energy_above_hull_meV_per_atom": 0, "cohesive_energy_eV_per_atom": 5.62, "band_gap_eV": 0.07, "gap_is_direct": false, "least_direct_gap_eV": 0.09, "density_g_per_cm3": 7.98, "volume_Å3_per_atom": 14.64, "magnetic_order": "antiferromagnetic", "kind_of_order_is_decided_in_this_method": true, "net_moment_μB_per_formula_unit": 0.0, "formation_energy_with_spin_orbit_eV_per_atom": -2.252, "band_gap_with_spin_orbit_eV": 0.15, "dimensions_of_bonding": 3, "is_polar": false, "nearest_neighbours_Å": {"Ir–O": 1.92, "Y–O": 2.2, "Ba–O": 2.83}, "neighbours": {"Ba1 and Ba2": "12 O at 2.83 to 3.29 Å", "Y": "6 O (4 at 2.20 and 2 at 2.21 Å) [YO₆ octahedron]", "Ir1": "6 O (2 at 2.02 and 4 at 2.03 Å) and 2 Ir at 2.52 Å [IrO₆ octahedron, angles 85 to 95°]", "Ir2": "6 O at 1.92 to 2.06 Å and 1 Ir at 2.52 Å [IrO₆ octahedron, angles 84 to 93°]", "O1 and O3": "1 Ir at 1.92 to 1.96 Å, 1 Y at 2.20 to 2.21 Å and 4 Ba at 2.87 to 3.29 Å", "O2 and O4": "2 Ir at 2.02 to 2.06 Å (76 to 77° apart) and 4 Ba at 2.83 to 3.03 Å"}, "shortest_distances_of_other_pairs_Å": {"Ba–Ir": 3.5, "Ba–Y": 3.66}, "lowest_mixture_of_other_formulas": [{"formula": "Ba3YIr2O9", "space_group": "P6_3/mmc", "share_of_atoms": 0.75, "formation_energy_eV_per_atom": -2.37, "structure_is_from": "the Materials Project"}, {"formula": "BaIrO3", "space_group": "Pnma", "share_of_atoms": 0.25, "formation_energy_eV_per_atom": -1.826, "structure_is_from": "our own calculations"}], "energy_above_that_mixture_meV_per_atom": -2}, "notes_on_the_results": {"notes": ["Through its 12 O, Ba1 shares faces with 7 Ba, 1 Y and 6 Ir, and corners with 9 Ba and 3 Ir. Through its 12 O, Ba2 shares faces with 7 Ba, 3 Y and 4 Ir, and corners with 9 Ba and 3 Ir. Through its 6 O, Y shares faces with 8 Ba, and corners with 6 Ir. Through its 6 O, Ir1 shares faces with 6 Ba and 2 Ir, and corners with 6 Ba. Through its 6 O, Ir2 shares faces with 7 Ba and 1 Ir, and corners with 3 Ba and 3 Y.", "The BaIrO₃ in the mixture lies 11 meV per atom below a measured form, which is in space group C2/m (COD 4124001).", "The relaxed crystal is itself among the listed phases, one built by analogy with a form of Ba₄NdIr₃O₁₂.", "The band gap is indirect, from a point near k = (0.08, 0.46, 0.16) to a point near k = (0, 0.29, 0). At their nearest, the two edges' k-points lie 0.22 Å⁻¹ apart. The least direct gap lies at a point near k = (0, 0.39, 0). Here k is in the reciprocal axes of the conventional cell.", "Without a U, the gap in r²SCAN of a compound with moments on an open d shell can be several times too narrow.", "The two runs' gaps are 0.15 eV with the coupling and 0.08 eV without it. The gap with the coupling is given as it stands, so its difference from the ground state's own gap includes the change of PAW data. The spins' common axis was held where it started, and another may be lower in energy.", "With spin–orbit coupling, Ir's spin density can point many ways within each atom, and r²SCAN has no unique form for that. The run with it takes the locally collinear form, which follows the spin's direction at each point. The gap and Ir's spin can depend strongly on that choice, and on the code. The projected form, which is our DFT code's default and takes only the spin along one axis, tends to give narrower gaps, and the multicollinear form wider ones. None is known to be the most accurate. We haven't tested this form's energies or densities of states against another code."]}, "run_times": {"relaxation_and_ground_state": ["The learned potential PET-MAD, first guess at the structure, which DFT may not use (20 atoms): 14 s on 4 vCPUs (Intel Xeon).", "Our DFT code, r²SCAN single point (20 atoms, 32 k-points, spin-polarised): 31 s on 4 vCPUs (AMD EPYC).", "Our DFT code, r²SCAN single point, 14 runs (light settings): from 10 s (20 atoms, 108 k-points) to 1.8 min (80 atoms, 32 k-points, spin-polarised) on 16 vCPUs (AMD EPYC), summing to 7.4 min.", "Our DFT code, r²SCAN relaxation, 5 runs (spin-polarised): from 39 s (20 atoms, 288 k-points, 2 steps) to 3.9 min (40 atoms, 80 k-points, 9 steps) on 16 vCPUs (AMD EPYC), summing to 10 min.", "Our DFT code, r²SCAN single point with band energies, 3 runs (20 atoms, 288 k-points, spin-polarised): from 60 s (bands at 15 k-points) to 1.9 min (bands at 234 k-points) on 16 vCPUs (AMD EPYC), summing to 4.3 min.", "Our DFT code, r²SCAN single point with band energies (20 atoms, 108 k-points, bands at 13 k-points, spin-polarised): 1.8 min on 16 vCPUs (Intel Xeon).", "Our DFT code, r²SCAN+SOC single point with band energies (20 atoms, 108 k-points, bands at 13 k-points, with a search for the band edges over many further k-points): 88 s on 16 vCPUs (AMD EPYC).", "Together these used 6.8 vCPU-hours."]}}